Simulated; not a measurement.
{"formula": "CsTa3O6(SeO3)2", "space_group": "P-3m1", "property": "an insulator's gap by self-consistent GW, the same whatever the starting functional", "method": {"name": "QSGW, starting from the crystal as relaxed in r²SCAN", "program": "VASP 6.6.1; our DFT code", "as_run": ["QSGW, by VASP on top of our DFT code's G₀W₀, on the structure that r²SCAN relaxed in our DFT code, without spin–orbit coupling or phonons. Starting from HSE06, the levels and orbitals are iterated in both G and the screening."], "by_quantity": ["band gap, least direct gap: QSGW"], "in_general": "Quasiparticle self-consistent GW iterates the levels and orbitals until they reproduce themselves, so it doesn't depend on the starting functional. Its screening lacks the attraction between electrons and holes and is too weak, so its gaps were 0.55 eV wider than measured ones on average over 154 crystals (Großmann and colleagues, 2025). Spin–orbit coupling and phonons, which both narrow gaps, are left out. Our DFT code calculates the first step and VASP the further cycles. Our own scripts extrapolate the first step in plane waves and k-points, add the cycles' change, corrected for their coarse mesh, and interpolate onto denser bands."}, "notes": ["QSGW, by VASP on top of our DFT code's G₀W₀, on the structure that r²SCAN relaxed in our DFT code, without spin–orbit coupling or phonons. Starting from HSE06, the levels and orbitals are iterated in both G and the screening."], "structure": {"cell": {"a": 5.549, "c": 10.662}, "sites": [["Cs", "1a", 0, 0, 0], ["Ta", "1b", 0, 0, 0.5], ["Ta", "2d", "1/3", "2/3", 0.3016], ["Se", "2d", "1/3", "2/3", 0.7501], ["O", "6i", 0.1658, 0.8342, 0.3918], ["O", "6i", 0.4925, 0.5075, 0.8233]], "relaxed_in": "r²SCAN", "starting_structure": "a measured one from the Crystallography Open Database"}, "values": {"band_gap_by_QSGW_in_eV": 6.02, "least_direct_gap_by_QSGW_in_eV": 6.02}, "notes_on_the_results": {"notes": ["Band gap by QSGW: 6.02 eV, direct, at A. Other k-points, in another valley or along a flat band, lie so near an edge in energy that whether the gap is direct is too close to tell. Taken at face value, the valence band is about as high at Γ as at A, and the conduction band is about as high at Γ as at A.", "Between the two edge states HSE06 gives a gap of 4.19 eV, one step of GW from it gives 5.13 and QSGW gives 6.02.", "Spin–orbit coupling narrows r²SCAN's gap by 0.08 eV, which isn't included."], "on_the_method": {"caveats": ["The numerical error is about ±0.19 eV, its largest part from interpolating between the mesh's k-points."], "uncertainty_of_the_calculation": {"band gap": "0.19 eV"}}}, "run_times": {"this_calculation": ["Our DFT code, G₀W₀@HSE06 quasiparticle energies with their ground state (18 atoms, 9 k-points, 722 bands, 100 eV screening cutoff): 60 s on 4 vCPUs (Intel Xeon).", "Our DFT code, G₀W₀@HSE06 quasiparticle energies with their ground state (18 atoms, 18 k-points, 722 bands, 100 eV screening cutoff): 66 s on 16 vCPUs (Intel Xeon).", "Our DFT code, G₀W₀@r²SCAN quasiparticle energies with their ground state, 3 runs (18 atoms, 4 k-points): from 16 s (722 bands, 100 eV screening cutoff) to 90 s (1,465 bands, 165 eV screening cutoff) on 4 vCPUs (Intel Xeon), summing to 2.6 min.", "Our DFT code, G₀W₀@r²SCAN quasiparticle energies with their ground state (18 atoms, 4 k-points, 2,804 bands, 260 eV screening cutoff): 68 s on 16 vCPUs (AMD EPYC).", "Our DFT code, r²SCAN single point with band energies (18 atoms, 48 k-points, bands at 5 k-points): 13 s on 4 vCPUs (Intel Xeon).", "Our DFT code, r²SCAN+SOC single point with band energies (18 atoms, 48 k-points, with a search for the band edges over many further k-points): 10 s on 16 vCPUs (AMD EPYC)."]}}